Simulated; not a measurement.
{"formula": "Ag2CuPS4", "space_group": "I-4", "property": "large polarons", "method": {"name": "r²SCAN, by Fröhlich's model and Feynman's solution of it, from the band masses, the Born charges and the vibrations at Γ", "program": "dft", "known_error": "In our tests on six simple semiconductors and halides, the electrons' coupling lay within 20% of the value that follows from measurements in five (listed by Devreese, arXiv:cond-mat/0004497) and was half of it in CuCl (whose measured phonon we took from memory), and holes, edges of d or f bands and compounds of Pb, Bi or Po weren't tested."}, "notes": ["Masses are in electron masses, at the polar phonons' energy from each band edge, and α is the Fröhlich coupling. The model leaves out short-range forces, which can trap a carrier whatever its α.", "Here k is in the reciprocal vectors of the cell that is given.", "The remaining notes are on the crystal's structure and ground state.", "r²SCAN puts Cu's and Ag's filled d levels too high, so such a compound's gap is typically 0.6 to 1.1 eV too narrow, and can close."], "caution": "Some of these results are doubtful; see the notes after them.", "values": {"electron_frohlich_coupling": null, "electron_polaron_binding_meV": null, "electron_polaron_mass_m_e": null, "hole_frohlich_coupling": null, "hole_polaron_binding_meV": null, "hole_polaron_mass_m_e": null, "mean_longitudinal_polar_phonon_meV": null}, "structure": {"cell": {"a": 5.645, "c": 10.004}, "sites": [["Ag", "2a", 0, 0, 0], ["Ag", "2c", 0, 0.5, 0.25], ["Cu", "2b", 0, 0, 0.5], ["P", "2d", 0, 0.5, 0.75], ["S", "8g", 0.1926, 0.2699, 0.6308]], "relaxed_in": "r²SCAN", "starting_structure": "a calculated one from the Alexandria database"}, "ground_state": {"method": "r²SCAN", "program": "dft", "energy_above_hull_meV_per_atom": 6, "magnetic_order": "none"}, "notes_on_the_results": {"notes": ["A polar vibration is so soft that the coupling depends on small errors in the forces. The lowest polar one lies at 17 cm⁻¹, and its kinetic energy is 75% Ag and 16% S.", "ε∞ is 7.36 and ε₀ is 9.96, and 1/ε∞ − 1/ε₀, as a mean over directions, is 0.0354. The longitudinal polar modes that screen most lie between 2 and 63 meV. One mean stands for them only roughly. Of all this, only ε∞ counts as a value.", "Electrons, at Γ: the conductivity mass is 0.23, and α uses ⟨√m⟩² = 0.23. Summed over the polar modes, α is 0.46, and with a mean phonon of 24 meV the length √(ħ/2mω) is 26.1 Å. The polaron is bound by 11.2 meV, and its mass is 0.25. None of these numbers for the electrons counts as a value, since they rest on that soft vibration.", "Holes, at a point near k = (0.6, 0.01, 0): the conductivity mass is 0.92, and α uses ⟨√m⟩² = 0.98. Summed over the polar modes, α is 0.94, and with a mean phonon of 24 meV the length √(ħ/2mω) is 12.6 Å. The polaron is bound by 23.3 meV, and its mass is 1.1. With the band's anisotropy, the coupling is taken to add to the polaron's mass as α = 1.05 would in a round band. By direction and band, the masses run from about 0.55 to 1.7 or more, so one mass stands for them only roughly. Another valley, 0.06 eV further from the gap, is left out. None of these numbers for the holes counts as a value, since they rest on that soft vibration.", "The lowest vibration at Γ, at 17 cm⁻¹, is too near zero to tell whether the crystal would distort."]}, "run_times": {"this_property": ["r²SCAN DFPT Γ-point phonons, permittivity and Born charges with their ground state (8 atoms, 5×5×5 k-mesh, 6×6×6 k-mesh for the field's response in a reduced basis): 2.2 min on 16 vCPUs (AMD EPYC).", "r²SCAN single point with band energies, 5 runs (8 atoms, 4×4×4 k-mesh): from 4 s (bands at 1 k-point) to 18 s (bands at 49 k-points) on 4 vCPUs, summing to 45 s.", "r²SCAN single point with band energies (8 atoms, 4×4×4 k-mesh, bands at 197 k-points): 9 s on 16 vCPUs (AMD EPYC).", "Together these used 41 vCPU-minutes."]}}